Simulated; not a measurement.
{"step": "BHN(C(CH3)(NCH3))(CH3)* → Me-amd* + BH*", "abbreviations": {"Me-amd": "N,N'-dimethylacetamidinate, C4H9N2"}, "face": "Ru(10-15)", "about": "Part of a network of reactions for the thermal atomic layer deposition of Ru on itself. The slab was cut from the crystal at rev-vdW-DF2's lattice (a = 2.711, c = 4.276 Å), and is 7.2 Å thick, with its lowest 50% of atoms held. It has narrow (0001) terraces, between steps of both close-packed sorts. In rev-vdW-DF2's tests of this slab with Cl, CO and an adatom, a finer k-mesh than the energies' moved an energy of adsorption by up to 0.01 eV (0.6%), a wider cell (where the site was the same) by 0.01 eV (0.6%), and more held layers by 0.13 eV (7.0%), where the percentages are of those energies' mean size.", "method": "Plane-wave PAW DFT in our DFT code. rev-vdW-DF2 made the structures and vibrations, from starts that learned potentials proposed, and r²SCAN+rVV10, optB88-vdW and RPBE are single points on those structures. optB88-vdW is close kin to rev-vdW-DF2, so their agreement shows little, and RPBE has no dispersion, so it binds large fragments too weakly. A star marks what is adsorbed. Each fragment is alone in its cell on a clean face, where a film that grows is crowded and rough. Energies are electronic, with no zero-point energy unless they say so. The slab is Ru80, with its lowest 40 atoms held, in a cell of 1.35 nm² by 25 Å, with a dipole correction. Its k-mesh is 2×2 shifted for structures and 3×3 for energies, which are extrapolated from a Gaussian smearing of 0.2 eV. Each energy had a search for lower electronic states. rev-vdW-DF2's also tested for a magnet, and the other methods have spin only where it found one. Wavenumbers are with the slab held still, so by the reduced mass the stretch of a bond to one of its atoms is too low, by up to about half where that atom is much the lighter. Reactants and products are each at their lowest found, and apart, from runs that aren't among those timed here. Atoms count as bonded within 1.22 times the sum of their covalent radii plus 0.1 Å, and hollows of different stacking aren't told apart.", "search": "The learned potential PET-MAD began 18 scans and 40 guesses with the bonds half made, and refined the lowest, which it also tried at 24 other places. Another learned potential climbed from 32 copies of the lowest tops. A second search began from a low pose of BHN(C(CH3)(NCH3))(CH3)* that DFT had relaxed. DFT tried 2 of the lowest paths, and a lower one may exist. Moves between sites and conformers are taken to be faster than the step. One calculator jumped between all these structures, which is the likely cause of any warning on its trajectory's energy.", "known_errors": ["Against 15 barriers of small molecules on Ru, Rh, Ir and NiAl, derived from measurements (three are those of functionals that match molecular beams, one of them RPBE), the mean absolute error was 0.41 eV (46% of the mean size) in rev-vdW-DF2, 0.50 (55%) in r²SCAN+rVV10, 0.35 (39%) in optB88-vdW and 0.16 (18%) in RPBE. On average rev-vdW-DF2 put the 7 from the gas 0.56 eV (77%) too low, the 5 splittings on the surface 0.29 eV (31%) too low and the 3 recombinations 0.28 eV (22%) too high. In rev-vdW-DF2, 29 differences between them of over 0.2 eV (0.87 on average) were 58% off, and 86% had the right sign. So rev-vdW-DF2 missed our pass mark (0.2 eV and 25%, with differences under 50% off and 85% right in sign). RPBE met it. Trends between faces are barely tested. No measured case had a halogen, a precursor or a large ligand, or was on Mo or a silicide.", "A random 162 steps were searched again on PET-MAD alone, about three times as hard and from another seed. In rev-vdW-DF2 its top was over 0.1 eV lower (about 14% of a typical barrier) in 24, and that much higher in 11. Only 10 of the lower ones were converged saddles that lead to the products, and those were at most 0.5 eV lower.", "As a test of the program alone, VASP made r²SCAN+rVV10 single points on the same structures for 1099 steps of smaller fragments without spin. Its barriers differed from our DFT code's by a mean 0.004 eV (0.6% of their mean size), and by at most 0.03."], "outcome": "The top is a saddle that was converged on DFT's forces, with a negative curvature along its mode. DFT relaxations from its two sides gave the structures before and after it. Those could stop at 0.05 eV/Å, so either may be a shelf and no true minimum.", "top_above_the_reactants_eV": {"rev-vdW-DF2": 0.63, "r²SCAN+rVV10": 0.68, "optB88-vdW": 0.61, "RPBE": 0.68, "range": "0.07 eV, 11% of their mean size (0.07 eV without RPBE)"}, "reaction_energy_eV": {"rev-vdW-DF2": -0.18, "r²SCAN+rVV10": -0.29, "optB88-vdW": -0.18, "RPBE": -0.12, "range": "0.17 eV, 88% of their mean size (0.11 eV without RPBE)", "signs": "agree"}, "rates": {"about": "By transition-state theory, at kT/h over the highest in free energy of the top and the two sides, with no tunnelling, diffusion or count of equivalent paths. Where two fragments meet, a constant is per site, and is to be multiplied by both coverages. The adsorbate's atoms vibrate harmonically on a rigid slab, with imaginary modes and those under 50 cm⁻¹ raised to that, which understates the entropy of what is loosely bound.", "°C": [200, 300, 400], "forward": {"rev-vdW-DF2_zero_point_change_to_the_top_eV": -0.04, "rev-vdW-DF2_prefactor_over_the_top_at_300_°C_per_s": "2.9e+12", "log10_rate_constant_per_s": {"rev-vdW-DF2": [6.1, 7.2, 8.0], "r²SCAN+rVV10": [5.5, 6.8, 7.7], "optB88-vdW": [6.4, 7.5, 8.2], "RPBE": [5.5, 6.8, 7.7], "range": [0.9, 0.7, 0.5], "range_without_RPBE": [0.9, 0.7, 0.5]}}, "backward": {"rev-vdW-DF2_zero_point_change_to_the_top_eV": 0.02, "rev-vdW-DF2_prefactor_over_the_top_at_300_°C_per_s": "2.1e+12", "log10_rate_constant_per_s": {"rev-vdW-DF2": [3.5, 5.0, 6.1], "r²SCAN+rVV10": [1.7, 3.6, 4.9], "optB88-vdW": [3.7, 5.2, 6.3], "RPBE": [3.5, 5.1, 6.2], "range": [2.0, 1.6, 1.4], "range_without_RPBE": [2.0, 1.6, 1.4]}}}, "in_rev-vdW-DF2": {"apart": {"BHN(C(CH3)(NCH3))(CH3)*": "B to 4 Ru; H to 2 Ru; N to 1 Ru", "BH*": "B to 4 Ru; H to 1 Ru", "Me-amd*": "N to 1 Ru (×2)"}, "along_the_path": {"before": {"eV_against_the_top_on_the_structures_mesh": -0.37, "parting_B1–N3_Å": 1.58, "bonded": "B to 3 Ru; H to 1 Ru; N to 1 Ru (×2)"}, "top": {"eV_against_the_top_on_the_structures_mesh": 0.0, "parting_B1–N3_Å": 2.14, "bonded": "B to 4 Ru; H to 1 Ru; N to 1 Ru (×2)"}, "after": {"eV_against_the_top_on_the_structures_mesh": -0.42, "parting_B1–N3_Å": 3.16, "bonded": "B to 5 Ru; H to 1 Ru; N to 1 Ru (×2)"}}, "at_the_top": {"bonds_to_the_slab_Å": {"B1–Ru(s)": [2.08, 2.14, 2.27, 2.54], "H2–Ru(s)": [1.85], "N3–Ru(s)": [2.13], "N13–Ru(s)": [2.05]}, "own_bonds_Å": {"B1–H2": 1.33, "N3–C4": 1.47, "N3–C8": 1.36, "C8–C9": 1.5, "C8–N13": 1.33, "N13–C14": 1.46}, "bader_charge_e": -0.37, "bader_charges_e": {"B1": 0.42, "N3": -1.08, "C4": 0.31, "C8": 0.99, "C9": 0.02, "N13": -1.1, "C14": 0.33}, "work_function_eV": {"clean": 4.87, "with_it": 3.84}, "d_band_centre_of_the_bonded_atoms_when_clean_eV": -1.45, "largest_move_of_a_slab_atom_Å": 0.12, "wavenumbers_cm-1": "233i 48 87 93 103 165 169 221 230 238 243 283 350 396 402 494 516 527 561 610 801 948 998 1018 1062 1069 1091 1096 1126 1137 1326 1352 1371 1396 1402 1409 1426 1430 1440 1450 1485 1689 2847 2906 2928 2944 2973 2977 2986 3022 3064", "structure_Å": "B1 0.00 0.00 0.04; H2 -1.04 -0.24 0.83; N3 1.03 0.90 1.68; C4 0.18 1.93 2.27; H5 0.76 2.61 2.92; H6 -0.26 2.53 1.46; H7 -0.65 1.50 2.86; C8 1.46 -0.12 2.48; C9 1.13 -0.10 3.95; H10 1.20 0.92 4.35; H11 0.10 -0.46 4.11; H12 1.80 -0.75 4.52; N13 2.11 -1.14 1.92; C14 2.50 -2.28 2.75; H15 2.99 -3.03 2.10; H16 3.25 -2.00 3.51; H17 1.64 -2.76 3.23; Ru(s) -0.11 1.34 -1.54; Ru(s) 0.21 -1.47 -1.51; Ru(s) -2.14 -0.31 -0.66; Ru(s) 2.08 1.46 -0.08; Ru(s) 2.42 -1.18 -0.10"}}, "run_times": ["a search for a fragment's poses with the learned potential PET-MAD (97 atoms): 924 s on 16 vCPUs (AMD EPYC).", "a search for a step's saddles with the learned potential PET-MAD, 2 runs (97 atoms): 1,187 to 1,476 s each on 16 vCPUs (AMD EPYC, Intel Xeon).", "rev-vdW-DF2 search for a saddle and its ends in our DFT code, with the learned potential PET-MAD choosing the steps, 2 runs (97 atoms): 1,442 to 1,784 s each on 16 vCPUs (Intel Xeon).", "rev-vdW-DF2 relaxation of a slab in our DFT code (80 atoms): 45 s on 16 vCPUs (AMD EPYC).", "rev-vdW-DF2 single point on a slab in our DFT code, with a search for lower electronic states, 3 runs (80 to 97 atoms): 31 to 592 s each on 16 vCPUs (AMD EPYC).", "r²SCAN+rVV10 single point on a slab in our DFT code, with a search for lower electronic states, 2 runs (80 to 97 atoms): 170 to 238 s each on 16 vCPUs (AMD EPYC).", "optB88-vdW single point on a slab in our DFT code, with a search for lower electronic states, 2 runs (80 to 97 atoms): 45 to 77 s each on 16 vCPUs (AMD EPYC).", "RPBE single point on a slab in our DFT code, with a search for lower electronic states, 2 runs (80 to 97 atoms): 39 to 75 s each on 16 vCPUs (AMD EPYC).", "searches for saddles and their ends with a learned potential, and not DFT (97 atoms): 22 s on one shared H100.", "rev-vdW-DF2 force constants of an adsorbate by finite differences in our DFT code, 3 runs (97 atoms): 901 to 1,752 s each on 16 vCPUs (AMD EPYC, Intel Xeon)."]}